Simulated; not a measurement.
{"formula": "Co3Si", "space_group": "P6_3/mmc", "property": "optical response and colour of a metal", "method": {"name": "r²SCAN", "program": "dft", "known_error": "In our tests on 21 metals, its reflectance near 633 nm missed the measured one by 4 percentage points in the median, but by 19 to 28 in copper, TiN and AuAl₂, and in an earlier test by 38 in VN."}, "notes": ["The spectrum is that of independent particles, without local fields or spin–orbit coupling. The free electrons' damping isn't calculated, but taken as 0.1 eV. The transitions between bands are smeared by 0.1 eV, and their lifetimes, which would smooth peaks and dips, are left out.", "A reflectance is a flat surface's at normal incidence, and the colour is that of its mirror reflection in daylight. They and ε are means over polarisations. The film is free-standing and has that mean ε, and the sunlight is AM1.5G. The sphere is far smaller than the wavelength, and a value for a range is a mean over photon energy.", "These are the figures of the magnetic order that is given, and can change much with that order. The plasma energy and colour can be far off if the moments are false.", "The lowest plasmon is taken as the first energy at which ε₁ rises through zero with an ε₂ under 2, or under 5 if that zero is sharp. The strongest peak of energy loss can lie far higher. Over 8 eV ε₁ often grazes zero, so the plasmon can be many eV wide, and another zero could have counted. Its energy hasn't been tested against measurement.", "The remaining notes are on the crystal's structure and ground state.", "A real form can lie above another if it is made at high pressure or temperature. DFT can also misrank two forms, as r²SCAN puts rutile above anatase, and hcp Co above bcc.", "r²SCAN puts the magnetic metals Cr, Fe and Co too low in energy beside many of their compounds, so one that has been made can seem unstable, most of all where that element is among its competing phases.", "r²SCAN can give a metal moments that are too large, or that the real one lacks, and can choose the wrong order."], "values": {"unscreened_plasma_energy_of_free_electrons_eV": 4.85, "least_unscreened_plasma_energy_over_polarisations_eV": 4.12, "polarisation_of_plasmon_and_onset": "along c", "lowest_plasmon_eV": 20.52, "interband_onset_eV": null, "reflectance_percent": {"450 nm": 58, "550 nm": 63, "633 nm": 61, "650 nm": 61}, "permittivity_at_633_nm": {"ε1": -4.1, "ε2": 23}, "interband_ε2": {"0.5 eV": 52, "0.75 eV": 49, "1 eV": 46, "1.25 eV": 43, "1.5 eV": 37, "2 eV": 23, "3 eV": 13, "5 eV": 6.7}, "plasmonic_quality_−ε1/ε2_at_633_nm": 0.18, "colour_CIELAB": {"L*": 83, "a*": -1, "b*": 3, "C*": 3}, "sunlight_absorbed_by_an_opaque_piece_percent": 35, "daylight_through_a_10_nm_film_percent": 19, "width_of_hyperbolic_range_eV": 0.0, "absorption_of_a_small_sphere_in_water_um2_per_um3": {"400 to 700 nm": 15, "700 to 1350 nm": 3.7}, "mean_interband_ε2_from_800_to_2500_nm": 45}, "structure": {"cell": {"a": 4.91, "c": 4.058}, "sites": [["Co", "6h", 0.8311, 0.6622, 0.25], ["Si", "2c", "1/3", "2/3", 0.25]], "relaxed_in": "r²SCAN", "starting_structure": "a calculated one from the Materials Project"}, "ground_state": {"method": "r²SCAN", "program": "dft", "energy_above_hull_meV_per_atom": 96, "magnetic_order": "ferromagnetic"}, "notes_on_the_results": {"notes": ["The free electrons' plasma energy is 4.85 eV (4.1 across c and 6.1 along c). The plasmon is given for light polarised along c, where the crystal conducts best. That polarisation's ε₁ first rises through zero at 3.87 eV, but with an ε₂ of 7.3 that is too damped to count as a plasmon. The lowest zero that is sharp, or has little loss, is the plasmon at 20.52 eV.", "Up to 8 eV, the mean ε₂ of the transitions between bands has a local peak of 8.2 at 6.4 eV. For light polarised along c, the ε₂ of the transitions between bands is already over 1 at 0.3 eV, the lowest energy that is looked at, so no onset is given. A clear window, in which it stays under 1 just above the plasmon, is looked for only where the plasmon lies under 5 eV.", "At 633 nm, by axis, ε is 0.41 + 26i across c and −13 + 18i along c. Depending on the polarisation, it reflects 57% across c and 69% along c, a contrast of 12 points.", "The absorption of a small sphere of it in water has no strong, clear peak between 0.5 and 5 eV, but rises to 52 μm² per μm³ by 5 eV. The sphere's plasmon needs ε₁ near −3.5 and a small ε₂.", "From 6.46 eV to 7.38 eV, ε₁ is negative for one polarisation and positive for another, and that is the widest of several such stretches. But to count as hyperbolic it has to be larger in size than ε₂ in both, and no such range is 0.05 eV wide. Within that stretch it comes nearest at 6.69 eV, where ε is −0.74 + 7.7i across c and 0.72 + 7.6i along c.", "The remaining notes are on the crystal's structure and ground state.", "The crystal lies 96 meV per atom above another structure of this formula, one built by analogy with a form of Fe₃Si, in space group Fm-3m."]}, "run_times": {"this_property": ["r²SCAN single point with independent-particle optics (8 atoms, 1,200 k-points, 59 empty bands, spin-polarised): 61 min on 4 vCPUs (Intel Xeon)."]}}